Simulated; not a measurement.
{"formula": "Ba8RhAu2Sn", "space_group": "P2/m", "property": "plasma frequency and Fermi velocity", "method": {"name": "r²SCAN", "program": "The DFT code and BoltzTraP2 26.3.1", "known_error": "In our tests on 28 metals, its plasma frequencies missed the measured ones by 13% in the median and were mostly too high, most of all in the magnets Fe and FeSn, at 1.7 and 2.6 times the measured."}, "notes": ["BoltzTraP2 interpolated the bands from 730 irreducible k-points. The sums over the Fermi surface are at 300 K, without spin–orbit coupling. The plasma frequency is Drude's, unscreened. All electrons are taken to have one mean free path λ, which isn't calculated. Correlations that make electrons heavier are left out."], "caution": "The crystal's structure or ground state is in some doubt; see the notes after the results.", "values": {"plasma_frequency_eV": 1.57, "rms_fermi_velocity_1e5_m_per_s": 2.31, "resistivity_times_mean_free_path_1e-16_ohm_m2": 51.4, "lowest_plasma_frequency_eV": 1.51, "highest_plasma_frequency_eV": 1.61, "resistivity_times_mean_free_path_along_best_axis_1e-16_ohm_m2": 48.6, "resistivity_times_mean_free_path_along_worst_axis_1e-16_ohm_m2": 56.2}, "structure": {"cell": {"a": 7.692, "b": 9.936, "c": 7.734, "beta": 91.15}, "sites": [["Ba", "2m", 0.2782, 0, 0.7026], ["Ba", "2n", 0.293, 0.5, 0.6781], ["Ba", "4o", 0.2016, 0.2218, 0.1842], ["Rh", "1a", 0, 0, 0], ["Au", "2l", 0.5, 0.2448, 0.5], ["Sn", "1b", 0, 0.5, 0]], "relaxed_in": "r²SCAN", "starting_structure": "a calculated one from the Alexandria database"}, "ground_state": {"method": "r²SCAN", "program": "dft", "energy_above_hull_meV_per_atom": 89, "magnetic_order": "none"}, "notes_on_the_results": {"notes": ["The plasma frequency is 1.61 eV at 10° from [10−1], 1.58 along b and 1.51 at 10° from [101], with a root mean square of 1.57. On their own k-mesh, these sums have 0.86 states per eV and atom at the Fermi level.", "The resistivity times λ is 48.6 × 10⁻¹⁶ Ω m² at 8° from [10−1], 49.9 along b and 56.2 at 7° from [101], with a harmonic mean of 51.4.", "The remaining notes are on the crystal's structure and ground state.", "Started from a learned potential's guess instead, DFT relaxes the crystal into another form, with space group Pmmm and 42.15 Å³ per atom, which is 11 meV per atom lower, and which the energy above the hull doesn't count."]}, "run_times": {"this_property": ["r²SCAN single point with band energies, 7 runs (12 atoms, 72 k-points): from 31 s (bands at 48 k-points) to 1.7 min (bands at 320 k-points) on 16 vCPUs, summing to 7.8 min.", "BoltzTraP2, band interpolation and Boltzmann transport, 4 runs (12 atoms, 6 bands): from 2 s (48 irreducible k-points) to 5 s (730 irreducible k-points) on 4 vCPUs (Intel Xeon), summing to 13 s.", "Together these used 2.1 vCPU-hours."]}}